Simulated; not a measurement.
{"formula": "LaO(O2)", "space_group": "Cmcm", "property": "a calculation that gave no result", "of": {"calculation": "the electrons' response", "settings": {"functional": "hse06"}}, "method": {"name": "the electrons' response in HSE06, for the crystal as relaxed in r²SCAN", "program": "dft"}, "notes": ["The remaining notes are on the crystal's structure and ground state.", "Where the moments lie on non-metals, the gap in r²SCAN can be far narrower than a hybrid functional's.", "r²SCAN can choose the wrong magnetic order, or give one to a crystal that really has none."], "caution": "The crystal's structure or ground state is in some doubt; see the notes after the results.", "structure": {"cell": {"a": 4.089, "b": 12.915, "c": 4.079}, "sites": [["La", "4c", 0, 0.1538, 0.25], ["O", "4c", 0, 0.741, 0.25], ["O", "8g", 0.1614, 0.4429, 0.25]], "relaxed_in": "r²SCAN", "starting_structure": "a calculated one from the Alexandria database"}, "ground_state": {"method": "r²SCAN", "program": "dft", "energy_above_hull_meV_per_atom": 59, "magnetic_order": "antiferromagnetic", "kind_of_order_is_decided_in_this_method": false}, "notes_on_the_results": {"notes": ["The electrons, or their response, did not reach self-consistency.", "The remaining notes are on the crystal's structure and ground state.", "The crystal's relaxation began in space group P2_1/m with 8 atoms in the primitive cell, and ended within 0.03 Å of the higher symmetry of space group Cmcm.", "The magnetic order is undecided, since the lowest states are too close to rank with confidence.", "The gap depends on the order: in r²SCAN and on the same k-points, another state, with a net moment of 1.0 μB per formula unit, has a gap that is 0.27 eV narrower."]}, "run_times": {"this_calculation": ["HSE06 single point (16 atoms, 36 k-points, spin-polarised): 21 s on 16 vCPUs (AMD EPYC).", "HSE06 DFPT permittivity and Born charges with their ground state, stopped by an error, 2 runs (16 atoms, 36 k-points, spin-polarised): 8.4 to 9.6 min each on 32 vCPUs (AMD EPYC).", "Together these used 9.7 vCPU-hours."]}}